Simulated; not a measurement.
{"formula": "CaGeF6", "space_group": "R-3", "property": "surface energy and band edges", "of": {"face": "(0 1 -1 2)", "termination": "F, with 2 F at 1.23 Å beneath it as cut"}, "method": {"name": "r²SCAN on a slab, with HSE06 for the band edges that are marked so", "program": "dft", "known_error": "In our tests on ten faces, ionisation energies were on average 0.4 eV off in HSE06 and 0.8 in r²SCAN, and up to 1.1 and 1.7 too low (MgO), and seven faces' affinities 0.3 and 0.4 eV off on average, and up to 0.9 and 1.2; the surface energy is untested."}, "notes": ["The band edges are the crystal's own, and leave out the face's states in the gap.", "The cut breaks 6.7 Ca–F (2.26 Å) bonds per nm², for the two new faces together.", "The slab is bare and stoichiometric. A learned potential (PET-OMat) chose its cut and starting positions, from which r²SCAN relaxed it, with its middle held. A reconstruction may have been missed.", "The remaining notes are on the crystal's structure and ground state.", "The gap of a halide in r²SCAN is typically 25 to 35% too narrow, by our tests."], "caution": "Some of these results are doubtful; see the notes after them.", "values": {"surface_energy_J_per_m2": 0.38, "ionisation_energy_eV": 10.39, "electron_affinity_eV": 2.9, "ionisation_energy_hse06_eV": 11.57, "electron_affinity_hse06_eV": 2.58, "gap_at_face_eV": 6.86, "filled_surface_states_above_valence_top_eV": 0.62, "tensile_surface_stress_averaged_over_directions_N_per_m": 0.2, "outer_atoms_move_out_from_slab_middle_A": {"F": -0.02}}, "structure": {"cell": {"a": 5.293, "c": 14.172}, "sites": [["Ca", "3a", 0, 0, 0], ["Ge", "3b", 0, 0, 0.5], ["F", "18f", 0.0433, 0.4044, 0.2402]], "relaxed_in": "r²SCAN", "starting_structure": "a calculated one, made by putting other elements into a structure from the Materials Project or the Crystallography Open Database and relaxing it with the learned potential PET-OMat", "slab": {"atoms": 40, "thickness_A": 19.2, "surface_cell": {"a": 5.29, "b": 5.63, "gamma": 90.0}}}, "ground_state": {"method": "r²SCAN", "program": "dft", "energy_above_hull_meV_per_atom": 0, "magnetic_order": "none"}, "notes_on_the_results": {"notes": ["The gap is wider than any in our tests, so the band edges may be off by more than in those."]}, "run_times": {"this_property": ["The learned potential PET-OMat, first guess at the structure, which DFT may not use (8 atoms): 16 s on 4 vCPUs (AMD EPYC).", "The learned potential PET-OMat, screening and relaxations of candidate slabs, 3 runs (at most 128 atoms): from 2.2 min (1 face) to 12 min (15 faces) on 16 vCPUs, summing to 17 min.", "r²SCAN relaxation in a fixed cell (24 atoms, 12 k-points, cell with vacuum, 5 steps): 52 s on 4 vCPUs (Intel Xeon Platinum 8488C).", "r²SCAN relaxation in a fixed cell, 3 runs (cell with vacuum): from 28 s (40 atoms, 12 k-points, 6 steps) to 92 s (48 atoms, 8 k-points, 11 steps) on 16 vCPUs (Intel Xeon), summing to 2.7 min.", "r²SCAN single point, 5 runs: from 5 s (8 atoms, 112 k-points) to 23 s (16 atoms, 72 k-points) on 4 vCPUs, summing to 91 s.", "r²SCAN single point, 3 runs (cell with vacuum): from 18 s (40 atoms, 16 k-points) to 47 s (48 atoms, 12 k-points) on 16 vCPUs, summing to 1.7 min.", "r²SCAN single point with band energies (40 atoms, 16 k-points, bands at 38 k-points, cell with vacuum): 54 s on 16 vCPUs (Intel Xeon).", "r²SCAN single point with band energies (8 atoms, 4×4×4 k-mesh, bands at 1 k-point): 6 s on 4 vCPUs (Intel Xeon).", "HSE06 single point (8 atoms, 4×4×4 k-mesh): 8 s on 16 vCPUs (AMD EPYC).", "HSE06 single point (24 atoms, 9 k-points, cell with vacuum): 26 s on 16 vCPUs (Intel Xeon).", "Together these used 6.4 vCPU-hours.", "These runs were for 3 cuts of its faces together."]}}